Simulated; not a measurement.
{"formula": "MgNiRhZn", "space_group": "F-43m", "property": "optical response and colour of a metal", "method": {"name": "r²SCAN", "program": "dft", "known_error": "In our tests on 21 metals, its reflectance near 633 nm missed the measured one by 4 percentage points in the median, but by 19 to 28 in copper, TiN and AuAl₂, and in an earlier test by 38 in VN."}, "notes": ["The spectrum is that of independent particles, without local fields or spin–orbit coupling. The free electrons' damping isn't calculated, but taken as 0.1 eV. The transitions between bands are smeared by 0.1 eV, and their lifetimes, which would smooth peaks and dips, are left out.", "A reflectance is a flat surface's at normal incidence, and the colour is that of its mirror reflection in daylight. They and ε are means over polarisations. The film is free-standing and has that mean ε, and the sunlight is AM1.5G. The sphere is far smaller than the wavelength, and a value for a range is a mean over photon energy.", "The lowest plasmon is taken as the first energy at which ε₁ rises through zero with an ε₂ under 2, or under 5 if that zero is sharp. The strongest peak of energy loss can lie far higher. Over 8 eV ε₁ often grazes zero, so the plasmon can be many eV wide, and another zero could have counted. Its energy hasn't been tested against measurement."], "values": {"unscreened_plasma_energy_of_free_electrons_eV": 5.4, "lowest_plasmon_eV": 15.45, "interband_onset_eV": null, "reflectance_percent": {"450 nm": 55, "550 nm": 59, "633 nm": 60, "650 nm": 60}, "permittivity_at_633_nm": {"ε1": -6.1, "ε2": 19}, "interband_ε2": {"0.5 eV": 23, "0.75 eV": 25, "1 eV": 28, "1.25 eV": 27, "1.5 eV": 24, "2 eV": 18, "3 eV": 8.2, "5 eV": 6.1}, "plasmonic_quality_−ε1/ε2_at_633_nm": 0.32, "colour_CIELAB": {"L*": 81, "a*": -2, "b*": 3, "C*": 4}, "sunlight_absorbed_by_an_opaque_piece_percent": 39, "daylight_through_a_10_nm_film_percent": 26, "absorption_of_a_small_sphere_in_water_um2_per_um3": {"400 to 700 nm": 21, "700 to 1350 nm": 5.6}, "mean_interband_ε2_from_800_to_2500_nm": 26}, "structure": {"cell": {"a": 5.954}, "sites": [["Mg", "4a", 0, 0, 0], ["Ni", "4c", 0.25, 0.25, 0.25], ["Rh", "4d", 0.75, 0.75, 0.75], ["Zn", "4b", 0.5, 0.5, 0.5]], "relaxed_in": "r²SCAN", "starting_structure": "a calculated one from the Open Quantum Materials Database"}, "ground_state": {"method": "r²SCAN", "program": "dft", "energy_above_hull_meV_per_atom": 16, "magnetic_order": "none"}, "notes_on_the_results": {"notes": ["The mean ε₁ first rises through zero at 3.71 eV, but with an ε₂ of 7.2 that is too damped to count as a plasmon. The lowest zero that is sharp, or has little loss, is the plasmon at 15.45 eV.", "Up to 8 eV, the mean ε₂ of the transitions between bands has local peaks of 28 at 1.1 eV and 8.7 at 4.3 eV. It is already over 1 at 0.3 eV, the lowest energy that is looked at, so no onset is given. A clear window, in which it stays under 1 just above the plasmon, is looked for only where the plasmon lies under 5 eV.", "The absorption of a small sphere of it in water has no strong, clear peak between 0.5 and 5 eV, but rises to 77 μm² per μm³ by 5 eV. The sphere's plasmon needs ε₁ near −3.5 and a small ε₂."]}, "run_times": {"this_property": ["r²SCAN single point with independent-particle optics (4 atoms, 10×10×10 k-mesh, 28 empty bands, k·p interpolation between the k-points): 59 s on 4 vCPUs (AMD EPYC)."]}}